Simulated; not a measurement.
{"formula": "Sc4AuSiN", "space_group": "Cmcm", "property": "electric field gradients and quadrupole couplings", "method": {"name": "r²SCAN", "program": "dft", "known_error": "These runs use's own PAW data, which differ from the ground state's."}, "notes": ["The gradients are for atoms at rest. Vzz is the tensor's principal value of largest size. A coupling is the size of eQVzz/h, for the isotope's tabulated quadrupole moment Q (Stone, IAEA, INDC(NDS)-0833, 2021). A site's number counts its element's sites in the structure's order.", "Spin–orbit coupling is left out, which can move the gradients at and beside Au. In our tests it moved some heavy elements' by next to nothing, and Bi's in Bi₂Se₃ by over half."], "caution": "Some of these results are doubtful; see the notes after them.", "values": {"sites": {"Sc1": {"Vzz_1e21_V_per_m2": 2.52, "asymmetry": 0.73, "isotope": "45Sc", "quadrupole_coupling_size_MHz": 13.4, "highest_NQR_line_MHz": 2.71}, "Sc2": {"Vzz_1e21_V_per_m2": -3.89, "asymmetry": 0.82, "isotope": "45Sc", "quadrupole_coupling_size_MHz": 20.7, "highest_NQR_line_MHz": 4.12}, "Sc3": {"Vzz_1e21_V_per_m2": -8.18, "asymmetry": 0.17, "isotope": "45Sc", "quadrupole_coupling_size_MHz": 43.5, "highest_NQR_line_MHz": 9.29}, "Au": {"Vzz_1e21_V_per_m2": 50.4, "asymmetry": 0.22, "Vzz_axis": "along b (towards a neighbouring Sc)", "isotope": "197Au", "quadrupole_coupling_size_MHz": 667, "highest_NQR_line_MHz": 336}, "Si": {"Vzz_1e21_V_per_m2": -1.33, "asymmetry": 0.18}, "N": {"Vzz_1e21_V_per_m2": 2.33, "asymmetry": 0.06, "isotope": "14N", "quadrupole_coupling_size_MHz": 1.15, "highest_NQR_line_MHz": 0.881}}}, "structure": {"cell": {"a": 6.125, "b": 13.769, "c": 6.085}, "sites": [["Sc", "4c", 0, 0.0793, 0.25], ["Sc", "4c", 0, 0.4167, 0.25], ["Sc", "8d", 0.25, 0.25, 0], ["Au", "4c", 0, 0.8864, 0.25], ["Si", "4c", 0, 0.6172, 0.25], ["N", "4c", 0, 0.2513, 0.25]], "relaxed_in": "r²SCAN", "starting_structure": "a calculated one from the Alexandria database"}, "ground_state": {"method": "r²SCAN", "program": "dft", "energy_above_hull_meV_per_atom": 97, "magnetic_order": "none"}, "notes_on_the_results": {"notes": ["By Löwdin's projections in the DFT code, Au's d orbitals hold 9.56 electrons, and dxy + dx²−y² − (dxz + dyz)/2 − dz² is +0.03, with z along the axis of Vzz. These counts move charge from anions to cations, so they compare only between sites with like neighbours, and to about 0.03 electron. A positive imbalance makes Vzz more positive, but uneven p orbitals, which aren't counted, often outweigh it.", "The gradient at Au is less sure than the known error says. Those of linear gold(I) were 11 to 38% too small, and those of square-planar gold(III) up to 1.9 mm/s off, most of all where the measured one is near zero.", "At Sc1, Sc2, Sc3, Si and N, a coarser mesh of k-points may change the gradient by up to a quarter, or by 0.04 × 10²¹ V/m² where it is small.", "Where the asymmetry is near 1, Vzz's sign and axis say little."]}, "run_times": {"this_property": ["r²SCAN single point with electric field gradients (14 atoms, 864 k-points): 2.6 min on 4 vCPUs (Intel Xeon).", "r²SCAN single point with electric field gradients on a coarser k-mesh as a check (14 atoms, 420 k-points): 79 s on 4 vCPUs (Intel Xeon).", "r²SCAN single point (14 atoms, 420 k-points): 13 s on 16 vCPUs (AMD EPYC).", "Together these used 19 vCPU-minutes."]}}